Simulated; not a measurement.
{"formula": "Li2TiO3", "space_group": "C2/c", "property": "surface energy and band edges", "of": {"face": "(1 0 1)", "termination": "Li2TiO3, with Li2TiO3 at 2.06 Å beneath it as cut"}, "method": {"name": "r²SCAN on a slab, with HSE06 for the band edges that are marked so", "program": "dft", "known_error": "In our tests on ten faces, ionisation energies were on average 0.4 eV off in HSE06 and 0.8 in r²SCAN, and up to 1.1 and 1.7 too low (MgO), and seven faces' affinities 0.3 and 0.4 eV off on average, and up to 0.9 and 1.2; the surface energy is untested."}, "notes": ["The band edges are the crystal's own, and leave out the face's states in the gap.", "The cut breaks 15.6 Li–O (2.08 to 2.17 Å) and 7.8 Ti–O (1.95 to 1.97 Å) bonds per nm², for the two new faces together.", "The slab is bare and stoichiometric. A learned potential (PET-OMat) chose its cut and starting positions, from which r²SCAN relaxed it, with its middle held. A reconstruction may have been missed.", "The remaining notes are on the crystal's structure and ground state.", "In a wide-gap oxide of Ti, V, Nb, Ta, Mo or W, the gap in r²SCAN is typically 0 to 15% below the measured edge of absorption, by our tests."], "values": {"surface_energy_J_per_m2": 0.87, "ionisation_energy_eV": 6.36, "electron_affinity_eV": 2.8, "ionisation_energy_hse06_eV": 7.07, "electron_affinity_hse06_eV": 2.31, "gap_at_face_eV": 3.32, "filled_surface_states_above_valence_top_eV": 0.24, "tensile_surface_stress_averaged_over_directions_N_per_m": 1.8, "outer_atoms_move_out_from_slab_middle_A": {"O": {"least": -0.03, "greatest": 0.19}, "Li": {"least": 0.0, "greatest": 0.11}, "Ti": -0.12}}, "structure": {"cell": {"a": 5.047, "b": 8.761, "c": 9.694, "beta": 100.23}, "sites": [["Li", "4c", 0.25, 0.25, 0], ["Li", "4e", 0, 0.5842, 0.25], ["Li", "8f", 0.2396, 0.4203, 0.4995], ["Ti", "4e", 0, 0.2494, 0.25], ["Ti", "4e", 0, 0.9172, 0.25], ["O", "8f", 0.1057, 0.0842, 0.1365], ["O", "8f", 0.1389, 0.406, 0.1341], ["O", "8f", 0.1401, 0.2371, 0.6364]], "relaxed_in": "r²SCAN", "starting_structure": "a measured one from the Crystallography Open Database", "slab": {"atoms": 192, "thickness_A": 16.5, "surface_cell": {"a": 8.76, "b": 11.7, "gamma": 90.0}}}, "ground_state": {"method": "r²SCAN", "program": "dft", "energy_above_hull_meV_per_atom": 0, "magnetic_order": "none"}, "run_times": {"this_property": ["The learned potential PET-OMat, first guess at the structure, which DFT may not use (24 atoms): 12 s on 4 vCPUs (AMD EPYC).", "The learned potential PET-OMat, screening and relaxations of candidate slabs, 4 runs: from 2.1 min (at most 128 atoms, 1 face) to 10 min (at most 128 atoms, 16 faces) on 16 vCPUs (AMD EPYC), summing to 21 min.", "r²SCAN relaxation in a fixed cell, 8 runs (cell with vacuum): from 37 s (96 atoms, 8 k-points, 7 steps) to 90 s (192 atoms, 4 k-points, 6 steps) on 16 vCPUs (AMD EPYC), summing to 7.4 min.", "r²SCAN single point, 13 runs: from 10 s (48 atoms, 36 k-points) to 70 s (144 atoms, 12 k-points, cell with vacuum) on 16 vCPUs (AMD EPYC), summing to 8.2 min.", "r²SCAN single point, 2 runs (24 atoms, 72 k-points): 16 to 17 s each on 4 vCPUs.", "r²SCAN single point with band energies, 4 runs (cell with vacuum): from 1.9 min (144 atoms, 12 k-points, bands at 29 k-points) to 2.4 min (192 atoms, 6 k-points, bands at 17 k-points) on 16 vCPUs (AMD EPYC), summing to 8.6 min.", "r²SCAN single point with band energies, 2 runs (24 atoms, bands at 1 k-point): 9 s (30 k-points) and 10 s (32 k-points) on 4 vCPUs (AMD EPYC).", "HSE06 single point with band energies (24 atoms, 30 k-points, bands at 5 k-points): 16 s on 16 vCPUs (AMD EPYC).", "HSE06 single point, 4 runs (cell with vacuum): from 1.7 min (120 atoms, 2 k-points) to 3.0 min (120 atoms, 4 k-points) on 16 vCPUs (AMD EPYC), summing to 8.6 min.", "Together these used 14 vCPU-hours.", "These runs were for 4 cuts of its faces together."]}}